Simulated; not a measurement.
{"series": "A free film of monoclinic (P2₁/c) ZrO2 with (111) faces, with its lattice free, bare", "what_changes": "the thickness", "about": "These values are gathered from the members' own records, and the series may have further members that aren't given here. A pair of members is compared in the methods that have both. The methods disagree on it if two put it in opposite orders, each by more than any stated margin, and it's otherwise too close to tell if one is within that margin. Signs are counted likewise. A percentage is null where the mean size is within the margin. Agreement between methods doesn't show that they're right.", "quantities": [{"quantity": "the mean surface energy of its two faces, in J/m²", "methods_and_checks": ["Single points, in VASP unless another code is named, on r²SCAN+rVV10 structures that the learned potential PET-MAD searched, at 0 K with static nuclei. One-shot HSE06 is HSE06's energy and levels on r²SCAN+rVV10's orbitals, without self-consistency. r²SCAN+rVV10's bare surface energies, as means over Wulff shapes, against 17 measured on oxides, nearly all by calorimetry on powders: 28% off on average (our mark is 25%), and 7 are too large in size; the changes between them are 79% off (mark 50%), and 37 of 49 go the right way. This missed our marks. The measurements disagree too: monoclinic ZrO2 has 3.45 J/m² by its heat of solution (Radha et al., 2009), and 1.93 by that of adsorbing water (Drazin and Castro, 2015). r²SCAN+rVV10's shifts of the outer atoms, against 18 from diffraction on TiO2, Al2O3, MgO and ZnO: 64% off on average (our mark is 40%), and 12 are too large in size; 16 of 18 have the right sign. This missed our marks. A search with twice the effort, from another seed, found a lower form, by over 0.02 J/m², in 0 of 40 bare films that keep their phase. The largest gain was 0.00 J/m², or 0% of their mean surface energy. The records give the forms so found, but a film with no such start may have missed as much."], "members": [{"member": "2 layers", "note": "It has left its phase, as it was cut."}, {"member": "3 layers", "r²SCAN+rVV10": 1.438, "r²SCAN": 1.238, "PBEsol": 1.162, "LDA": 1.35, "one-shot HSE06": 1.122, "HSE06": 1.122}, {"member": "5 layers", "r²SCAN+rVV10": 1.503, "r²SCAN": 1.291, "PBEsol": 1.215, "LDA": 1.41, "one-shot HSE06": 1.171}, {"member": "8 layers", "note": "A triplet of the film was tried, and didn't converge.", "r²SCAN+rVV10": 1.53, "r²SCAN": 1.314, "PBEsol": 1.235, "LDA": 1.432, "one-shot HSE06": 1.192}], "agreement": {"margin": 0.02, "all methods": {"on_each_member's_sign": {"agree": 3, "disagree": 0}, "on_each_pair's_order": {"agree": 2, "disagree": 0, "too_close_to_tell": 1}}, "r²SCAN against r²SCAN+rVV10": {"on_each_member's_sign": {"agree": 3, "disagree": 0}, "on_each_pair's_order": {"agree": 3, "disagree": 0}, "mean_difference": -0.209, "mean_absolute_difference_as_percent_of_the_mean_size": 14.0, "mean_absolute_difference_in_changes_between_members_as_percent_of_their_mean_size": 17.4}, "PBEsol against r²SCAN+rVV10": {"on_each_member's_sign": {"agree": 3, "disagree": 0}, "on_each_pair's_order": {"agree": 2, "disagree": 0, "too_close_to_tell": 1}, "mean_difference": -0.286, "mean_absolute_difference_as_percent_of_the_mean_size": 19.2, "mean_absolute_difference_in_changes_between_members_as_percent_of_their_mean_size": 20.7}, "LDA against r²SCAN+rVV10": {"on_each_member's_sign": {"agree": 3, "disagree": 0}, "on_each_pair's_order": {"agree": 3, "disagree": 0}, "mean_difference": -0.093, "mean_absolute_difference_as_percent_of_the_mean_size": 6.2, "mean_absolute_difference_in_changes_between_members_as_percent_of_their_mean_size": 10.9}, "one-shot HSE06 against r²SCAN+rVV10": {"on_each_member's_sign": {"agree": 3, "disagree": 0}, "on_each_pair's_order": {"agree": 3, "disagree": 0}, "mean_difference": -0.329, "mean_absolute_difference_as_percent_of_the_mean_size": 22.1, "mean_absolute_difference_in_changes_between_members_as_percent_of_their_mean_size": 23.9}}}, {"quantity": "the film's energy over the compound's usual crystal, in meV per cation", "methods_and_checks": ["Single points, in VASP unless another code is named, on r²SCAN+rVV10 structures that the learned potential PET-MAD searched, at 0 K with static nuclei. One-shot HSE06 is HSE06's energy and levels on r²SCAN+rVV10's orbitals, without self-consistency. r²SCAN+rVV10's bare surface energies, as means over Wulff shapes, against 17 measured on oxides, nearly all by calorimetry on powders: 28% off on average (our mark is 25%), and 7 are too large in size; the changes between them are 79% off (mark 50%), and 37 of 49 go the right way. This missed our marks. The measurements disagree too: monoclinic ZrO2 has 3.45 J/m² by its heat of solution (Radha et al., 2009), and 1.93 by that of adsorbing water (Drazin and Castro, 2015). r²SCAN+rVV10's shifts of the outer atoms, against 18 from diffraction on TiO2, Al2O3, MgO and ZnO: 64% off on average (our mark is 40%), and 12 are too large in size; 16 of 18 have the right sign. This missed our marks. A search with twice the effort, from another seed, found a lower form, by over 0.02 J/m², in 0 of 40 bare films that keep their phase. The largest gain was 0.00 J/m², or 0% of their mean surface energy. The records give the forms so found, but a film with no such start may have missed as much."], "members": [{"member": "2 layers", "note": "It has left its phase, as it was cut.", "r²SCAN+rVV10": 804.7, "r²SCAN": 695.1, "PBEsol": 633.0, "LDA": 708.1, "one-shot HSE06": 625.3, "HSE06": 623.2}, {"member": "3 layers", "r²SCAN+rVV10": 739.0, "r²SCAN": 636.6, "PBEsol": 597.4, "LDA": 694.0, "one-shot HSE06": 576.5, "HSE06": 576.6}, {"member": "5 layers", "r²SCAN+rVV10": 463.6, "r²SCAN": 398.3, "PBEsol": 374.6, "LDA": 434.7, "one-shot HSE06": 361.1}, {"member": "8 layers", "note": "A triplet of the film was tried, and didn't converge.", "r²SCAN+rVV10": 294.9, "r²SCAN": 253.2, "PBEsol": 238.0, "LDA": 276.1, "one-shot HSE06": 229.8}], "agreement": {"margin": 8.0, "all methods": {"on_each_member's_sign": {"agree": 4, "disagree": 0}, "on_each_pair's_order": {"agree": 6, "disagree": 0}}, "r²SCAN against r²SCAN+rVV10": {"on_each_member's_sign": {"agree": 4, "disagree": 0}, "on_each_pair's_order": {"agree": 6, "disagree": 0}, "mean_difference": -79.8, "mean_absolute_difference_as_percent_of_the_mean_size": 13.9, "mean_absolute_difference_in_changes_between_members_as_percent_of_their_mean_size": 13.3}, "PBEsol against r²SCAN+rVV10": {"on_each_member's_sign": {"agree": 4, "disagree": 0}, "on_each_pair's_order": {"agree": 6, "disagree": 0}, "mean_difference": -115.0, "mean_absolute_difference_as_percent_of_the_mean_size": 19.9, "mean_absolute_difference_in_changes_between_members_as_percent_of_their_mean_size": 22.0}, "LDA against r²SCAN+rVV10": {"on_each_member's_sign": {"agree": 4, "disagree": 0}, "on_each_pair's_order": {"agree": 6, "disagree": 0}, "mean_difference": -47.3, "mean_absolute_difference_as_percent_of_the_mean_size": 8.2, "mean_absolute_difference_in_changes_between_members_as_percent_of_their_mean_size": 13.8}, "one-shot HSE06 against r²SCAN+rVV10": {"on_each_member's_sign": {"agree": 4, "disagree": 0}, "on_each_pair's_order": {"agree": 6, "disagree": 0}, "mean_difference": -127.0, "mean_absolute_difference_as_percent_of_the_mean_size": 22.1, "mean_absolute_difference_in_changes_between_members_as_percent_of_their_mean_size": 22.3}, "HSE06 against r²SCAN+rVV10": {"on_each_member's_sign": {"agree": 2, "disagree": 0}, "on_each_pair's_order": {"agree": 1, "disagree": 0}, "mean_difference": -172.0, "mean_absolute_difference_as_percent_of_the_mean_size": 22.3, "mean_absolute_difference_in_changes_between_members_as_percent_of_their_mean_size": 29.1}}}, {"quantity": "the film's gap, in eV", "methods_and_checks": ["Single points, in VASP unless another code is named, on r²SCAN+rVV10 structures that the learned potential PET-MAD searched, at 0 K with static nuclei. One-shot HSE06 is HSE06's energy and levels on r²SCAN+rVV10's orbitals, without self-consistency. The crystals' ionisation energies in HSE06, one-shot or self-consistent, against 9 from photoemission on oxides and GaN: 7% off on average (our mark is 10%), and 3 are too large in size; the changes between them are 71% off (mark 50%), and 24 of 27 go the right way. This missed our marks. A search with twice the effort, from another seed, found a lower form, by over 0.02 J/m², in 0 of 40 bare films that keep their phase. The largest gain was 0.00 J/m², or 0% of their mean surface energy. The records give the forms so found, but a film with no such start may have missed as much. One-shot gaps are wider than self-consistent ones by 10% in TiO2, 32% in CeO2, and within 5% of them in our other compounds that had both."], "members": [{"member": "2 layers", "note": "It has left its phase, as it was cut.", "r²SCAN+rVV10": 4.58, "one-shot HSE06": 5.8, "HSE06": 5.7}, {"member": "3 layers", "r²SCAN+rVV10": 4.36, "one-shot HSE06": 5.58, "HSE06": 5.48}, {"member": "5 layers", "r²SCAN+rVV10": 4.28, "one-shot HSE06": 5.5}, {"member": "8 layers", "note": "A triplet of the film was tried, and didn't converge.", "r²SCAN+rVV10": 4.12, "one-shot HSE06": 5.31}], "agreement": {"margin": 0.05, "all methods": {"on_each_member's_sign": {"agree": 4, "disagree": 0}, "on_each_pair's_order": {"agree": 6, "disagree": 0}}, "one-shot HSE06 against r²SCAN+rVV10": {"on_each_member's_sign": {"agree": 4, "disagree": 0}, "on_each_pair's_order": {"agree": 6, "disagree": 0}, "mean_difference": 1.21, "mean_absolute_difference_as_percent_of_the_mean_size": 28.0, "mean_absolute_difference_in_changes_between_members_as_percent_of_their_mean_size": 6.2}, "HSE06 against r²SCAN+rVV10": {"on_each_member's_sign": {"agree": 2, "disagree": 0}, "on_each_pair's_order": {"agree": 1, "disagree": 0}, "mean_difference": 1.12, "mean_absolute_difference_as_percent_of_the_mean_size": 25.1, "mean_absolute_difference_in_changes_between_members_as_percent_of_their_mean_size": 0.0}}}, {"quantity": "the crystal's ionisation energy through the film's faces, as their mean, in eV", "methods_and_checks": ["Single points, in VASP unless another code is named, on r²SCAN+rVV10 structures that the learned potential PET-MAD searched, at 0 K with static nuclei. One-shot HSE06 is HSE06's energy and levels on r²SCAN+rVV10's orbitals, without self-consistency. The crystals' ionisation energies in HSE06, one-shot or self-consistent, against 9 from photoemission on oxides and GaN: 7% off on average (our mark is 10%), and 3 are too large in size; the changes between them are 71% off (mark 50%), and 24 of 27 go the right way. This missed our marks. A search with twice the effort, from another seed, found a lower form, by over 0.02 J/m², in 0 of 40 bare films that keep their phase. The largest gain was 0.00 J/m², or 0% of their mean surface energy. The records give the forms so found, but a film with no such start may have missed as much. One-shot gaps are wider than self-consistent ones by 10% in TiO2, 32% in CeO2, and within 5% of them in our other compounds that had both."], "members": [{"member": "2 layers", "note": "It has left its phase, as it was cut."}, {"member": "3 layers", "r²SCAN+rVV10": 7.24, "one-shot HSE06": 7.97, "HSE06": 7.93}, {"member": "5 layers", "r²SCAN+rVV10": 7.19, "one-shot HSE06": 7.92}, {"member": "8 layers", "note": "A triplet of the film was tried, and didn't converge.", "r²SCAN+rVV10": 7.23, "one-shot HSE06": 7.95}], "agreement": {"margin": 0.05, "all methods": {"on_each_member's_sign": {"agree": 3, "disagree": 0}, "on_each_pair's_order": {"agree": 0, "disagree": 0, "too_close_to_tell": 3}}, "one-shot HSE06 against r²SCAN+rVV10": {"on_each_member's_sign": {"agree": 3, "disagree": 0}, "on_each_pair's_order": {"agree": 0, "disagree": 0, "too_close_to_tell": 3}, "mean_difference": 0.727, "mean_absolute_difference_as_percent_of_the_mean_size": 10.1, "mean_absolute_difference_in_changes_between_members_as_percent_of_their_mean_size": null}}}, {"quantity": "the mean strain of the free lattice, in per cent", "methods_and_checks": ["Single points, in VASP unless another code is named, on r²SCAN+rVV10 structures that the learned potential PET-MAD searched, at 0 K with static nuclei. One-shot HSE06 is HSE06's energy and levels on r²SCAN+rVV10's orbitals, without self-consistency. It hasn't been checked against measurements. A search with twice the effort, from another seed, found a lower form, by over 0.02 J/m², in 0 of 40 bare films that keep their phase. The largest gain was 0.00 J/m², or 0% of their mean surface energy. The records give the forms so found, but a film with no such start may have missed as much."], "members": [{"member": "2 layers", "note": "It has left its phase, as it was cut.", "r²SCAN+rVV10": -9.55}, {"member": "3 layers", "r²SCAN+rVV10": -2.3}, {"member": "5 layers", "r²SCAN+rVV10": -1.11}, {"member": "8 layers", "note": "A triplet of the film was tried, and didn't converge.", "r²SCAN+rVV10": -0.65}]}]}